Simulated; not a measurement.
{"material": "amorphous SiO₂/largely crystalline HfO₂ with an oxide layer of 75% Ba and 25% Ga", "family": "dipole layers between amorphous silica and largely crystalline hafnia", "design": {"dopant": "Ba", "codopant": "Ga", "share": 25}, "added_cations_1e14_per_cm2": {"Ba": 5.44, "Ga": 1.81}, "method": "Learned potentials made this structure. NEP89 quenched the two films, and PET-MAD relaxed them, and then, with every mass set to 25 u, melted the middle of the stack at 5000 K, held it at 3200 K for 4.5 ps, cooled it to 1400 K in 9 ps and then to 100 K, and relaxed it. r²SCAN at 500 eV (PAW, Γ point, dipole correction) then relaxed it for up to 12 steps, towards 0.12 eV/Å. Atoms tagged 0 stayed where the potentials put them, and those tagged 2 moved as one body. The undoped stacks' and crystalline oxides' values were calculated beforehand in the DFT code, with the same PAW files. A threshold shift is the vacuum step of a blank, which is the same stack with a layer of HfO₂, less this stack's.", "check_against_measurements": "This method missed its check: for six elements, differences between mean shifts were 0.32 V off, where 0.25 was allowed and predicting no change gives 0.44. That supports a large change's direction, and not its size. The other quantities are unchecked. No measured shift was compared for Ba. No measured shift was compared for Ga.", "limits": "There is no silicon channel, gate metal or fixed charge, and the layer was put at the interface by hand. The potentials have no explicit long-range electrostatics. PET-MAD's energies favour large dipoles more than r²SCAN's do, so it probably exaggerates differences between layers. The slab's free faces can set its gap. The melt's height is fixed by an assumed volume for each oxide, which the added thickness mostly repeats.", "note": "This is one small glass. Its step scatters from glass to glass by 0.6 to 1.2 V, depending on the layer, so only the mean of many is a prediction. A state's shares are as the DFT code divides it among the atoms, and another division would give other shares.", "zero_of_the_shifts": "The blank only adds HfO₂ to HfO₂, which should shift nothing, yet its vacuum step lies 0.26 ± 0.05 V from that of the stack with no layer, for an unknown cause. So the zero of these shifts is unsure by about that much, and those from the blank were mostly more negative than the measured ones.", "threshold_shift_of_all_cells_V": {"mean": -0.986, "standard_error": 0.088, "cells": 128, "mean_from_the_stack_with_no_layer": -0.721}, "r2SCAN": {"vacuum_step_hafnia_less_silica_eV": 0.152, "slab_gap_eV": 3.76, "highest_filled_state_shares": {"Si": 0.0, "O": 0.94, "Hf": 0.04, "Ga": 0.0, "Ba": 0.02}, "lowest_empty_state_shares": {"Si": 0.07, "O": 0.59, "Hf": 0.02, "Ga": 0.03, "Ba": 0.28}, "threshold_shift_V": -1.57, "largest_force_left_eV_per_angstrom": 0.091, "dopants": {"Ba": {"effective_coordination_number": 5.51, "oxygen_bond_angstrom": 2.676, "share_of_its_oxygens_on_Si": 0.38, "share_of_its_oxygens_on_Hf": 0.62}, "Ga": {"effective_coordination_number": 3.94, "oxygen_bond_angstrom": 1.837, "share_of_its_oxygens_on_Si": 0.25, "share_of_its_oxygens_on_Hf": 0.75}}, "Si_O_Si_bridges": 45, "oxygens_on_one_Si": 6, "O_O_bonds": 0}, "structure_from_the_learned_potentials": {"cell_angstrom": [10.5, 10.5, 30.0], "elements": "Si O O Si Si Si Si O O Si Si O Si O O O O O O Si O O Si O O O O Si O Si O Si O O O O O O Si O O O Si O Si O Si Si O Si O Si Si O O Si O O O O O O O Si O Si O O O O O O O O O Hf Hf Hf O O O Hf O Hf O Hf O Hf Hf Hf O O O Hf O O Hf Hf O O Hf Hf O O O Hf O O Hf O O Hf O O O O O Hf Hf O O Hf O O Hf O O Hf Hf O O O O O O O O O O O Hf O O O Ga Ba Ba Ba Ba O O Ga Ba O O O Ba O O O O", "tags": "00011000001101010111011001100101111101110100111110001101111001001010101012121222221222212211211211212121112211121121212211221222211121121121112211111111111111111", "positions_angstrom": [[0.76, 0.581, 6.176], [4.452, 4.374, 8.342], [8.65, 3.185, 7.065], [3.808, 3.357, 12.399], [9.905, 5.015, 10.708], [4.683, 7.5, 6.876], [5.706, 1.906, 6.269], [0.191, 9.733, 6.883], [2.17, 0.05, 5.524], [8.631, 1.666, 6.476], [6.171, 6.993, 10.848], [4.598, 6.938, 10.552], [9.533, 9.768, 8.025], [2.158, 3.465, 18.745], [4.379, 6.017, 6.263], [0.686, 4.322, 11.458], [1.183, 1.844, 7.101], [1.608, 0.3, 11.086], [8.729, 4.982, 11.82], [8.142, 0.654, 12.812], [5.341, 3.475, 6.004], [5.729, 10.117, 9.512], [7.827, 5.732, 12.981], [3.704, 10.429, 7.779], [3.813, 7.754, 8.231], [4.265, 10.1, 11.713], [10.324, 6.579, 10.384], [9.352, 4.511, 7.669], [2.787, 3.875, 6.365], [1.225, 4.941, 12.893], [4.206, 8.718, 5.885], [6.066, 2.103, 14.238], [10.141, 9.997, 9.516], [8.377, 7.124, 13.522], [8.341, 9.987, 13.867], [6.87, 0.454, 11.764], [7.197, 1.58, 5.726], [6.382, 8.501, 11.454], [3.274, 4.259, 9.46], [6.437, 6.03, 12.099], [8.646, 0.603, 7.718], [3.963, 3.854, 10.862], [1.56, 3.396, 7.313], [2.054, 3.38, 8.858], [3.304, 7.149, 9.63], [2.787, 4.401, 13.116], [0.885, 7.454, 11.23], [3.137, 0.744, 11.294], [2.156, 8.024, 10.375], [7.62, 7.162, 8.024], [9.89, 1.242, 5.483], [4.726, 0.668, 8.809], [5.804, 9.965, 11.111], [3.07, 1.899, 12.409], [8.622, 8.436, 8.021], [0.069, 10.286, 11.037], [7.106, 6.8, 9.542], [3.797, 1.348, 9.934], [4.513, 5.379, 15.72], [9.582, 4.357, 9.265], [0.354, 4.46, 7.034], [0.156, 8.818, 11.782], [4.675, 0.869, 5.549], [4.265, 4.461, 6.718], [9.523, 0.725, 11.866], [3.661, 10.243, 6.154], [2.582, 5.72, 9.532], [8.454, 5.859, 7.44], [0.42, 4.574, 14.196], [5.608, 1.663, 7.886], [7.621, 1.998, 13.602], [6.298, 7.531, 7.137], [0.367, 5.077, 17.134], [6.56, 1.595, 24.515], [10.095, 3.28, 18.875], [5.122, 1.594, 22.989], [6.176, 1.605, 19.315], [10.377, 5.09, 22.985], [6.234, 10.343, 22.702], [9.005, 5.088, 24.453], [3.708, 6.85, 22.51], [10.372, 1.594, 22.986], [2.251, 6.811, 18.344], [5.119, 8.595, 22.995], [3.706, 10.347, 22.507], [7.707, 10.342, 24.087], [8.966, 3.334, 22.502], [3.62, 6.883, 20.341], [7.71, 6.842, 24.087], [7.71, 3.339, 24.085], [2.398, 1.569, 20.406], [2.353, 8.496, 20.412], [3.749, 8.599, 24.467], [0.836, 4.979, 19.202], [4.926, 5.075, 20.804], [8.96, 6.844, 22.502], [3.551, 10.285, 20.287], [8.73, 10.416, 20.355], [1.308, 8.594, 24.514], [10.107, 4.976, 20.876], [2.457, 6.844, 24.092], [8.764, 3.266, 20.404], [6.243, 3.342, 22.694], [10.09, 1.64, 20.827], [7.654, 5.342, 20.177], [3.471, 3.36, 20.352], [0.994, 3.342, 22.694], [6.566, 5.09, 24.515], [0.973, 1.598, 18.866], [5.378, 0.681, 14.486], [2.186, 10.255, 18.645], [2.459, 3.342, 24.088], [4.808, 0.149, 18.691], [10.253, 6.839, 19.055], [0.986, 6.844, 22.701], [4.826, 8.578, 20.801], [0.984, 10.345, 22.701], [8.879, 6.923, 20.49], [2.455, 10.345, 24.091], [9.001, 8.594, 24.457], [6.941, 5.412, 17.174], [3.75, 6.858, 16.77], [3.75, 1.594, 24.463], [3.715, 3.34, 22.506], [6.13, 4.887, 18.961], [6.235, 6.845, 22.703], [1.313, 5.091, 24.514], [10.371, 8.595, 22.987], [5.126, 5.091, 22.99], [1.16, 1.731, 16.892], [7.545, 1.612, 20.838], [10.184, 8.688, 20.869], [8.956, 10.345, 22.5], [2.381, 5.204, 20.546], [4.858, 1.585, 20.886], [6.561, 8.593, 24.517], [7.544, 0.283, 18.695], [7.403, 3.193, 18.803], [1.308, 1.597, 24.516], [7.772, 8.516, 20.214], [0.796, 8.758, 19.068], [10.163, 10.438, 18.925], [3.754, 5.093, 24.459], [9.0, 1.589, 24.46], [0.832, 6.798, 16.933], [6.18, 8.651, 14.138], [9.048, 3.388, 16.381], [6.482, 8.652, 18.138], [3.423, 0.298, 16.447], [4.817, 6.554, 18.621], [4.861, 3.271, 18.829], [6.201, 4.739, 15.635], [2.276, 3.818, 15.854], [4.619, 8.488, 16.242], [6.182, 2.882, 15.675], [1.296, 6.596, 12.559], [10.297, 8.406, 14.406], [2.12, 6.863, 15.622], [5.165, 3.131, 13.243], [7.415, 4.833, 14.257], [0.225, 8.481, 17.033]]}, "structure_after_r2SCAN": {"cell_angstrom": [10.5, 10.5, 30.0], "elements": "Si O O Si Si Si Si O O Si Si O Si O O O O O O Si O O Si O O O O Si O Si O Si O O O O O O Si O O O Si O Si O Si Si O Si O Si Si O O Si O O O O O O O Si O Si O O O O O O O O O Hf Hf Hf O O O Hf O Hf O Hf O Hf Hf Hf O O O Hf O O Hf Hf O O Hf Hf O O O Hf O O Hf O O Hf O O O O O Hf Hf O O Hf O O Hf O O Hf Hf O O O O O O O O O O O Hf O O O Ga Ba Ba Ba Ba O O Ga Ba O O O Ba O O O O", "tags": "00011000001101010111011001100101111101110100111110001101111001001010101012121222221222212211211211212121112211121121212211221222211121121121112211111111111111111", "positions_angstrom": [[0.76, 0.581, 6.176], [4.452, 4.374, 8.342], [8.65, 3.185, 7.065], [3.894, 3.426, 12.368], [9.998, 5.048, 10.673], [4.683, 7.5, 6.876], [5.706, 1.906, 6.269], [0.191, 9.733, 6.883], [2.17, 0.05, 5.524], [8.631, 1.666, 6.476], [6.212, 7.002, 10.864], [4.643, 6.886, 10.546], [9.533, 9.768, 8.025], [2.66, 3.796, 18.718], [4.379, 6.017, 6.263], [0.781, 4.374, 11.443], [1.183, 1.844, 7.101], [1.673, 0.337, 11.087], [8.827, 5.036, 11.767], [8.252, 0.738, 12.743], [5.341, 3.475, 6.004], [5.73, 10.124, 9.51], [7.976, 5.79, 12.946], [3.704, 10.429, 7.779], [3.813, 7.754, 8.231], [4.327, 10.175, 11.73], [10.419, 6.608, 10.325], [9.352, 4.511, 7.669], [2.787, 3.875, 6.365], [1.326, 5.005, 12.876], [4.206, 8.718, 5.885], [6.224, 2.226, 14.133], [10.206, 10.009, 9.478], [8.544, 7.189, 13.456], [8.516, 10.108, 13.828], [6.982, 0.446, 11.709], [7.197, 1.58, 5.726], [6.382, 8.516, 11.445], [3.272, 4.27, 9.452], [6.547, 6.069, 12.114], [8.646, 0.603, 7.718], [4.01, 3.881, 10.82], [1.56, 3.396, 7.313], [2.054, 3.38, 8.858], [3.344, 7.146, 9.643], [2.904, 4.508, 13.064], [0.934, 7.5, 11.21], [3.194, 0.803, 11.306], [2.229, 8.058, 10.382], [7.62, 7.162, 8.024], [9.89, 1.242, 5.483], [4.726, 0.668, 8.809], [5.853, 9.999, 11.113], [3.133, 1.977, 12.403], [8.622, 8.436, 8.021], [0.136, 10.326, 10.998], [7.128, 6.816, 9.54], [3.819, 1.384, 9.92], [4.894, 5.687, 15.638], [9.582, 4.357, 9.265], [0.354, 4.46, 7.034], [0.198, 8.861, 11.747], [4.675, 0.869, 5.549], [4.265, 4.461, 6.718], [9.606, 0.808, 11.77], [3.661, 10.243, 6.154], [2.59, 5.735, 9.511], [8.454, 5.859, 7.44], [0.577, 4.651, 14.211], [5.608, 1.663, 7.886], [7.747, 2.118, 13.454], [6.298, 7.531, 7.137], [0.807, 5.392, 17.104], [7.1, 1.923, 24.491], [10.598, 3.604, 18.849], [5.662, 1.922, 22.965], [6.699, 1.919, 19.326], [10.918, 5.417, 22.961], [6.775, 10.671, 22.678], [9.545, 5.416, 24.429], [4.249, 7.177, 22.486], [10.912, 1.921, 22.962], [2.697, 7.099, 18.3], [5.66, 8.923, 22.971], [4.247, 10.675, 22.483], [8.248, 10.67, 24.063], [9.507, 3.662, 22.478], [4.139, 7.191, 20.343], [8.25, 7.169, 24.063], [8.251, 3.666, 24.061], [2.916, 1.902, 20.392], [2.876, 8.79, 20.361], [4.289, 8.927, 24.443], [1.336, 5.305, 19.172], [5.454, 5.384, 20.773], [9.5, 7.172, 22.478], [4.056, 10.607, 20.282], [9.246, 10.731, 20.336], [1.848, 8.922, 24.49], [10.615, 5.316, 20.844], [2.998, 7.172, 24.068], [9.291, 3.585, 20.391], [6.784, 3.67, 22.67], [10.622, 1.973, 20.79], [8.163, 5.73, 20.061], [3.984, 3.683, 20.334], [1.534, 3.669, 22.67], [7.106, 5.418, 24.491], [1.474, 1.922, 18.87], [5.585, 0.776, 14.333], [2.685, 10.585, 18.653], [3.0, 3.669, 24.064], [5.304, 0.483, 18.695], [10.738, 7.168, 18.995], [1.527, 7.171, 22.677], [5.358, 8.894, 20.744], [1.525, 10.672, 22.677], [9.4, 7.257, 20.47], [2.996, 10.673, 24.067], [9.541, 8.922, 24.433], [7.359, 5.526, 17.052], [4.151, 7.13, 16.756], [4.291, 1.922, 24.439], [4.256, 3.668, 22.482], [6.617, 5.181, 18.922], [6.776, 7.172, 22.68], [1.854, 5.419, 24.49], [10.912, 8.922, 22.963], [5.667, 5.419, 22.966], [1.639, 2.036, 16.887], [8.073, 1.926, 20.836], [10.725, 9.006, 20.835], [9.497, 10.672, 22.476], [2.888, 5.532, 20.523], [5.375, 1.912, 20.875], [7.101, 8.921, 24.493], [8.046, 0.592, 18.684], [7.908, 3.508, 18.815], [1.848, 1.925, 24.492], [8.299, 8.855, 20.214], [1.301, 9.085, 19.035], [10.669, 10.761, 18.899], [4.294, 5.42, 24.435], [9.541, 1.916, 24.436], [1.267, 7.118, 16.916], [6.387, 8.729, 14.137], [9.466, 3.714, 16.371], [6.876, 8.97, 18.224], [3.927, 0.649, 16.471], [5.274, 6.814, 18.564], [5.359, 3.568, 18.803], [6.482, 4.833, 15.604], [2.658, 4.109, 15.838], [5.016, 8.775, 16.293], [6.262, 2.982, 15.586], [1.351, 6.656, 12.541], [10.462, 8.504, 14.42], [2.53, 7.114, 15.568], [5.281, 3.224, 13.148], [7.664, 4.847, 14.203], [0.708, 8.819, 16.978]]}, "run_times": ["melt and quench of 2 cells with the learned potential PET-MAD, 64 runs (161 atoms): 2,061 to 5,702 s each on 4 vCPUs (AMD EPYC, Intel Xeon).", "r²SCAN relaxation, 128 runs (161 atoms): 118 to 1,322 s each on 16 vCPUs (AMD EPYC, Intel Xeon).", "HSE06 single point, 4 runs (161 atoms): 533 to 965 s each on 16 vCPUs (AMD EPYC, Intel Xeon)."]}